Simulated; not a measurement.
{"formula": "Y2Ni2Ge3", "space_group": "Cmcm", "property": "relaxed structure and formation energy", "method": {"name": "r²SCAN", "program": "dft", "known_error": "On alloys and other crystals with few anions or none in our tests, it missed measured formation enthalpies by 0.05 eV per atom and volumes by 1.5% on average. Its competing phases and elements may have used any of our builds. Put on one zero, their energies agreed within 0.13 meV per atom in nine of ten, but about one magnetic run in fifty ended in another state."}, "notes": ["A learned potential took the relaxation's first steps, and DFT finished it. No distortion of lower symmetry was looked for, except any that an order of spins or orbitals brings, so the crystal may be unstable against one.", "The hull is built from a list of measured and predicted phases of these elements, in the same method. Most of those were relaxed by a learned potential and then loosely by DFT, which in a few left the potential's cell as it was.", "In our tests the cohesive energies of 22 transition metals missed by 0.4 eV per atom on average, and a compound carries its elements' errors in proportion.", "The states at the Fermi level are averaged over about 0.1 eV.", "A label such as Y1 counts that element's sites, in the structure's order.", "The formation energy is relative to hcp Y (ferromagnetic in r²SCAN, unlike the real metal; the moments lower that metal by about 40 meV per Y atom), ferromagnetic fcc Ni and diamond Ge.", "Our list of phases has no other structure of this formula, so none was compared."], "structure": {"cell": {"a": 4.129, "b": 17.666, "c": 6.701}, "sites": [["Y", "4c", 0, 0.0516, 0.25], ["Y", "4c", 0, 0.8408, 0.25], ["Ni", "8f", 0, 0.3017, 0.5552], ["Ge", "4c", 0, 0.2226, 0.25], ["Ge", "8f", 0, 0.4327, 0.0601]], "relaxed_in": "r²SCAN", "before_relaxation": {"source": "a calculated one from the Alexandria database", "space_group": "Cmcm", "cell": {"a": 4.153, "b": 17.817, "c": 6.744}, "sites": [["Y", "4c", 0, 0.0509, 0.25], ["Y", "4c", 0, 0.8411, 0.25], ["Ni", "8f", 0, 0.302, 0.5551], ["Ge", "4c", 0, 0.222, 0.25], ["Ge", "8f", 0, 0.4326, 0.0594]]}}, "values": {"formation_energy_eV_per_atom": -0.762, "energy_above_hull_meV_per_atom": 29, "cohesive_energy_eV_per_atom": 4.93, "band_gap_eV": 0.0, "states_at_fermi_level_per_eV_per_atom": 0.46, "unenhanced_sommerfeld_coefficient_mJ_per_K2_per_mol_of_atoms": 1.08, "density_g_per_cm3": 6.97, "volume_Å3_per_atom": 17.46, "magnetic_order": "none", "dimensions_of_bonding": 3, "is_polar": false, "nearest_neighbours_Å": {"Ni–Ge": 2.44, "Y–Ni": 2.84, "Y–Ge": 2.92}, "neighbours": {"Y1": "9 Ge (4 at 2.94, 1 at 3.02 and 4 at 3.21 Å)", "Y2": "6 Ni (2 at 2.84 and 4 at 2.99 Å) and 6 Ge (4 at 2.92 and 2 at 2.94 Å)", "Ni": "4 Ge (1 at 2.44 and 3 at 2.48 Å), 3 Ni (1 at 2.61 and 2 at 2.85 Å) and 3 Y (1 at 2.84 and 2 at 2.99 Å)", "Ge1": "6 Ni at 2.48 Å and 3 Y (2 at 2.94 and 1 at 3.02 Å) [2 more Y at 3.53 Å]", "Ge2": "1 Ni at 2.44 Å, 2 Ge at 2.51 and 2.55 Å and 6 Y (2 at 2.92, 2 at 2.94 and 2 at 3.21 Å)"}, "shortest_distances_of_other_pairs_Å": {"Y–Y": 3.72}, "lowest_mixture_of_other_formulas": [{"formula": "YNi2Ge2", "space_group": "I4/mmm", "share_of_atoms": 0.714, "formation_energy_eV_per_atom": -0.717, "structure_is_from": "the Materials Project"}, {"formula": "YGe", "space_group": "Cmcm", "share_of_atoms": 0.286, "formation_energy_eV_per_atom": -0.977, "structure_is_from": "the Materials Project"}], "energy_above_that_mixture_meV_per_atom": 29}, "notes_on_the_results": {"notes": ["The relaxed crystal is itself among the listed phases, one from Alexandria.", "No lower state came from starting with parallel or opposed spins."]}, "run_times": {"relaxation_and_ground_state": ["The learned potential PET-OMat, first guess at the structure, which DFT may not use (14 atoms): 8 s on 4 vCPUs (Intel Xeon).", "r²SCAN single point, 4 runs (14 atoms): from 15 s (144 k-points, light settings) to 24 s (40 k-points, spin-polarised) on 4 vCPUs (AMD EPYC), summing to 78 s.", "r²SCAN single point, 9 runs: from 11 s (14 atoms, 162 k-points, spin-polarised, light settings) to 62 s (28 atoms, 96 k-points, spin-polarised, light settings) on 16 vCPUs (AMD EPYC), summing to 3.2 min.", "r²SCAN relaxation (14 atoms, 162 k-points, 5 steps): 14 s on 16 vCPUs (AMD EPYC).", "r²SCAN single point with band energies (14 atoms, 200 k-points, bands at 168 k-points): 21 s on 16 vCPUs (AMD EPYC).", "Together these used 67 vCPU-minutes."]}}